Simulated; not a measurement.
{"formula": "La4RhPtAu2", "space_group": "P2/m", "property": "Mössbauer parameters", "of": {"nucleus": "197Au"}, "method": {"name": "r²SCAN", "program": "dft", "known_error": "Those of linear gold(I) were 11 to 38% too small, and those of square-planar gold(III) up to 1.9 mm/s off, most of all where the measured one is near zero."}, "notes": ["Spin–orbit coupling is left out, which can move the gradients at and beside Pt and Au. In our tests it moved some heavy elements' by next to nothing, and Bi's in Bi₂Se₃ by over half.", "The line was fitted to shifts from −1.47 to +2.45 mm/s, so one outside that range may be further off."], "caution": "Some of these results are doubtful; see the notes after them.", "structure": {"cell": {"a": 7.374, "b": 4.256, "c": 7.589, "beta": 108.93}, "sites": [["La", "2m", 0.2521, 0, 0.773], ["La", "2n", 0.2364, 0.5, 0.2251], ["Rh", "1a", 0, 0, 0], ["Pt", "1e", 0.5, 0.5, 0], ["Au", "1f", 0, 0.5, 0.5], ["Au", "1g", 0.5, 0, 0.5]], "relaxed_in": "r²SCAN", "starting_structure": "a calculated one from the Alexandria database"}, "values": {"sites": {"Au1": {"isomer_shift_mm_per_s": null, "quadrupole_splitting_mm_per_s": 0.3, "Vzz_1e21_V_per_m2": 2.74, "asymmetry": 0.49, "Vzz_axis": "at 50° to its shortest bond (to La)"}, "Au2": {"isomer_shift_mm_per_s": null, "quadrupole_splitting_mm_per_s": 0.26, "Vzz_1e21_V_per_m2": 2.46, "asymmetry": 0.2, "Vzz_axis": "at 49° to its shortest bond (to La)"}}}, "ground_state": {"method": "r²SCAN", "program": "dft", "energy_above_hull_meV_per_atom": 37, "magnetic_order": "none"}, "notes_on_the_results": {"notes": ["The parameters are for atoms at rest. Velocities are for the γ ray of 77.3 keV. The splitting has the sign of eQVzz, for the ground level's tabulated quadrupole moment Q of +547 mb (Stone, IAEA, INDC(NDS)-0833, 2021). A site's number counts its element's sites in the structure's order.", "At Au1 the isomer shift comes out as +9.22 mm/s.", "At Au1, a coarser mesh of k-points changes the quadrupole splitting by 0.03 mm/s.", "At Au2 the isomer shift comes out as +8.95 mm/s.", "At Au2, a coarser mesh of k-points changes the quadrupole splitting by 0.02 mm/s.", "By Löwdin's projections in the DFT code, Au1's d orbitals hold 9.62 electrons, and dxy + dx²−y² − (dxz + dyz)/2 − dz² is +0.02, with z along the axis of Vzz; Au2's d orbitals hold 9.64 electrons, and dxy + dx²−y² − (dxz + dyz)/2 − dz² is +0.02, with z along the axis of Vzz. These counts move charge from anions to cations, so they compare only between sites with like neighbours, and to about 0.03 electron. A positive imbalance makes Vzz more positive, but uneven p orbitals, which aren't counted, often outweigh it.", "The isomer shift is against a source in Pt, from the density at the nucleus by a straight line that is fitted to the measured shifts of 12 sites. It misses those by nearly a fifth of their range, so the shift isn't given as a value."]}, "run_times": {"this_property": ["r²SCAN single point with electric field gradients (8 atoms, 1,760 k-points): 1.9 min on 16 vCPUs (Intel Xeon).", "r²SCAN single point with electric field gradients on a coarser k-mesh as a check (8 atoms, 864 k-points): 4.5 min on 4 vCPUs (Intel Xeon).", "r²SCAN single point (8 atoms, 384 k-points): 17 s on 16 vCPUs (AMD EPYC).", "Together these used 54 vCPU-minutes."]}}